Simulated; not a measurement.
{"formula": "Mg2B24C", "space_group": "P-4n2", "property": "surface energy and band edges", "of": {"face": "(0 0 1)", "terminations": ["half a plane of B, with 10 B at 0.19 Å beneath it as cut", "half a plane of B, with Mg at 0.64 Å beneath it as cut"]}, "method": {"name": "r²SCAN on a slab, with HSE06 for the band edges that are marked so", "program": "dft", "known_error": "In our tests on ten faces, ionisation energies were on average 0.4 eV off in HSE06 and 0.8 in r²SCAN, and up to 1.1 and 1.7 too low (MgO), and seven faces' affinities 0.3 and 0.4 eV off on average, and up to 0.9 and 1.2; the surface energy is untested."}, "notes": ["The band edges are the crystal's own, and leave out the face's states in the gap, which either side may hold.", "The cut leaves half of one plane on each side, and a face that ends in a whole plane can have very different values.", "The cut breaks 28.7 B–B (1.68 to 2.08 Å), 8.7 Mg–B (2.12 to 2.47 Å), 2.5 Mg–C (2.54 Å) and 1.2 B–C (1.67 Å) bonds per nm², for the two new faces together.", "The slab's two sides differ, so its energy and stress are their means, and any pair of numbers is in the order of the terminations.", "The slab is bare and stoichiometric. A learned potential (PET-OMat) chose its cut and starting positions, from which r²SCAN relaxed it, with its middle held. A reconstruction may have been missed.", "The remaining notes are on the crystal's structure and ground state.", "The gap in r²SCAN is typically 20 to 30% too narrow, by our tests."], "caution": "Some of these results are doubtful; see the notes after them.", "values": {"mean_surface_energy_J_per_m2": 3.19, "ionisation_energy_eV": [5.97, 5.09], "electron_affinity_eV": [3.23, 2.35], "ionisation_energy_hse06_eV": [6.38, 5.48], "electron_affinity_hse06_eV": [2.99, 2.09], "filled_surface_states_above_valence_top_eV": 0.98, "empty_surface_states_below_conduction_bottom_eV": 1.51, "mean_tensile_surface_stress_averaged_over_directions_N_per_m": 1.6, "outer_atoms_move_out_from_slab_middle_A": [{"B": -0.35}, {"B": -0.63}]}, "structure": {"cell": {"a": 8.947, "c": 5.077}, "sites": [["Mg", "2a", 0, 0, 0], ["Mg", "2c", 0, 0.5, 0.25], ["B", "8i", 0.0778, 0.2407, 0.9153], ["B", "8i", 0.0797, 0.3252, 0.5985], ["B", "8i", 0.0926, 0.7692, 0.0874], ["B", "8i", 0.0985, 0.6938, 0.4164], ["B", "8i", 0.116, 0.1283, 0.6245], ["B", "8i", 0.2354, 0.2514, 0.4149], ["C", "2b", 0, 0, 0.5]], "relaxed_in": "r²SCAN", "starting_structure": "a calculated one from the Materials Project", "slab": {"atoms": 216, "thickness_A": 20.3, "surface_cell": {"a": 8.95, "b": 8.95, "gamma": 90.0}}}, "ground_state": {"method": "r²SCAN", "program": "dft", "energy_above_hull_meV_per_atom": 0, "magnetic_order": "none"}, "notes_on_the_results": {"notes": ["Relaxing forms new B–B bonds of 1.68 Å in place of severed ones.", "It moves B atoms by up to 1.9 Å, so the values are of a face that has rearranged, and may no longer end as it was cut.", "The slab has a gap of at most 0.3 eV, because its faces have states of their own or charge passes between them. Moments or a larger reconstruction could widen the gap and lower the energy.", "The face's states suggest that broken B–B and B–C bonds are left dangling, and a face that rebonds can have a far lower energy and other band edges.", "Another cut of this face gives 3.22 J/m², as the mean of its two sides."]}, "run_times": {"this_property": ["The learned potential PET-OMat, first guess at the structure, which DFT may not use (54 atoms): 16 s on 4 vCPUs (AMD EPYC).", "The learned potential PET-OMat, screening and relaxations of candidate slabs, 5 runs: from 9 s (at most 128 atoms) to 8.6 min (at most 200 atoms, 4 faces) on 16 vCPUs, summing to 19 min.", "r²SCAN single point, 33 runs: from 16 s (54 atoms, 108 k-points) to 9.7 min (216 atoms, 49 k-points, cell with vacuum) on 16 vCPUs (AMD EPYC), summing to 84 min.", "r²SCAN single point, 3 runs (54 atoms): from 24 s (36 k-points) to 29 s (32 k-points) on 4 vCPUs (AMD EPYC), summing to 80 s.", "r²SCAN relaxation in a fixed cell, 12 runs (cell with vacuum): from 48 s (108 atoms, 8 k-points, 8 steps) to 4.8 min (162 atoms, 24 k-points, 8 steps) on 16 vCPUs (AMD EPYC), summing to 26 min.", "r²SCAN single point with band energies, 3 runs (cell with vacuum): from 1.7 min (162 atoms, 18 k-points, bands at 22 k-points) to 4.7 min (216 atoms, 16 k-points, bands at 20 k-points) on 16 vCPUs (AMD EPYC), summing to 11 min.", "r²SCAN single point with band energies, 2 runs (54 atoms, bands at 1 k-point): 16 s (16 k-points) and 26 s (45 k-points) on 4 vCPUs (AMD EPYC).", "HSE06 single point with band energies (54 atoms, 45 k-points, bands at 1 k-point): 94 s on 16 vCPUs (AMD EPYC).", "HSE06 single point, 3 runs (108 atoms, 8 k-points, cell with vacuum): 30 to 57 min each on 16 vCPUs (AMD EPYC), summing to 2.1 h.", "HSE06 single point, 2 runs (162 atoms, cell with vacuum): 44 min (4 k-points) and 61 min (9 k-points) on 32 vCPUs (AMD EPYC).", "Together these used 127 vCPU-hours.", "These runs were for 6 cuts of its faces together."]}}